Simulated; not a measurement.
{"property": "adsorption energy", "adsorbate": "PCl3", "adsorbate_name": "phosphorus trichloride", "adsorbate_formula": "Cl3P", "surface": "bare cubic TaN(100), distorted", "series": ["Adsorption of the compounds MCl3 on bare cubic TaN(100), distorted, changing the central atom M"], "definition": "The energy of the slab with one adsorbate, less those of the relaxed clean slab and the free adsorbate, so that a negative one means binding. It has no zero-point, thermal or spin–orbit term.", "method": "Plane-wave PAW DFT, with a dipole correction and Gaussian smearing of 0.2 eV, extrapolated to none. r²SCAN+rVV10 relaxed the slabs at a cutoff of 570 eV with a Γ-centred 3×3 mesh. rev-vdW-DF2 and vdW-DF2 each relaxed the lowest structure and its references again, with no search of its own (so a looser form may be lower in it) and with the slab scaled to its own lattice, at 510 eV (570 for vdW-DF2). The free adsorbate is in a box, at Γ with 0.01 eV of smearing. The DFT code's cutoffs are the middle of a smooth edge, and its single points have its search for lower electronic states. The slab's runs have no spin.", "slab": "The slab was cut from the bulk crystal, with 3 atomic layers. The lowest is held at the bulk's places. The best arrangements from annealing with the learned potential PET-MAD-S were at most 0.01 eV lower in DFT. Its cell has 48 Ta and 48 N, and one adsorbate on one side, which is 0.65 per nm².", "search": "The learned potential PET-MAD with D3 and another learned potential proposed poses from 208 starts and 48 further moves. DFT took a few steps in 17 trials, and went on to relax 9. The search was for the whole molecule, and didn't look for its reactions, whose products may lie much lower. Starts were put in contact, so a barrier may lie between the gas and a structure here.", "known_errors": "Against 5 measured energies of small molecules on RuO₂, IrO₂ and TiN, r²SCAN+rVV10 failed our check. It missed them by 0.47 eV on average (41% of their mean), mostly binding too strongly. The other methods' errors in the energies were 31% in rev-vdW-DF2, 17% in vdW-DF2 and 36% in RPBE. None of those adsorbates split or took the slab's atoms. Against the RPA on its own structures, on Cu, Ru, Mo and TiN, r²SCAN+rVV10 bound molecules more strongly by 0.42 eV on average (44%, in 38 cases), and atoms and radicals by 0.45 eV (12%, in 17). rev-vdW-DF2 did so by 21% and 13%. In 70 random cases, two searches that were at least as thorough as this one differed by over 0.05 eV in five (by up to 1.2 eV, or about 50%), and in a sixth only one of them found a minimum with the molecule whole. So a lower structure is missed in a few per cent or more. In 25 cases, 1.3 to 2 times the area moved the energy by 0.02 eV on average (1%), and 0.19 at most. On ten metallic faces two more held layers moved CO's and O's energies by 0.06 eV on average (2%), and by 0.13 at most. ", "notes": ["Real cubic TaN has vacancies. This perfect, thin slab distorts, which lifts one top N in four and lowers the energy by about 0.17 eV for each top Ta. That pattern is this cell's, not a measured one, and an adsorbate can change it.", "The energies here count from a higher, metastable form."], "outcome": "No start stayed whole when DFT relaxed it, even one that began with no bond to the surface, so there is no value for the whole adsorbate. The rest is for the lowest product of those starts or of the same at other sites, which needn't be the lowest that there is.", "energy_of_that_product_eV": {"r²SCAN+rVV10": -7.29, "rev-vdW-DF2": -6.42, "vdW-DF2": -6.44}, "agreement": "The 3 functionals agree on the sign. They span 0.87 eV, or 12% of r²SCAN+rVV10's value.", "in_r²SCAN+rVV10": {"geometry": {"about": "A bond here is a distance within 0.4 Å of the sum of two covalent radii, or 0.3 Å with H.", "binding": "It is split into P (bonded to the surface's N and Ta) and 3 × Cl (bonded to the surface's Ta). Within the adsorbate 3 P–Cl bonds opened. Within the slab 3 Ta–N bonds opened.", "bonds_to_the_surface": {"adsorbate Cl (which had bonds to 1 P) to surface Ta (which had 5 N among its neighbours)": {"ang": [2.35, 2.36, 2.37], "bond_index_ICOBI": [0.82, 0.79, 0.78]}, "adsorbate P (which had bonds to 3 Cl) to surface Ta (which had 5 N among its neighbours)": {"ang": [2.48, 2.49], "bond_index_ICOBI": [0.74, 0.73]}, "adsorbate P (which had bonds to 3 Cl) to surface N (which had bonds to 5 Ta)": {"ang": [1.73], "bond_index_ICOBI": [0.9]}}, "height_of_its_lowest_P_over_the_outermost_N_ang": 1.42, "largest_move_in_the_slab_but_for_H_ang": {"N": 1.71}, "shortest_distance_to_its_periodic_images_ang": 3.57}, "rVV10's_term_within_the_whole_eV": -0.52, "bader_charges_e": {"net_on_the_adsorbate's_atoms": -1.81, "at_its_closest_bonds_before_and_after": {"adsorbate Cl (which had bonds to 1 P)": [-0.55, -0.61], "surface Ta (which had 5 N among its neighbours)": [1.81, 2.1], "adsorbate P (which had bonds to 3 Cl)": [1.64, 0.05], "surface N (which had bonds to 5 Ta)": [-1.76, -1.68]}}, "dipole_of_the_free_adsorbate_debye": 0.48, "work_function_clean_and_covered_eV": [3.35, 4.66], "d_band_centre_of_the_clean_site_from_the_fermi_level_eV": {"Ta": 0.54}, "other_relaxed_structures": [{"binding": "It is split into P (bonded to the surface's N and Ta) and 3 × Cl (bonded to the surface's Ta). Within the adsorbate 3 P–Cl bonds opened. Within the slab 1 Ta–N bond opened.", "energy_from_the_same_zero_eV": -6.47}], "structure": {"about": "In Å, from the slab's nearest atom, with z along the outward normal.", "cell_ang": [[12.409, 0.0, 0.0], [0.0, 12.409, 0.0], [0.0, 0.0, 26.0]], "adsorbate": ["P 0.02 -1.72 0.13", "Cl 4.44 -2.97 0.96", "Cl -4.42 -2.67 0.96", "Cl 4.49 0.65 0.98"], "nearest_atoms_of_the_slab": ["N 0.00 0.00 0.00", "Ta 4.71 -2.80 -1.37", "Ta -4.70 -2.73 -1.39", "Ta 4.71 0.47 -1.37", "Ta 1.55 -2.73 -1.54", "Ta -1.52 -2.76 -1.53", "Ta 1.46 0.30 -1.37", "Ta -1.44 0.30 -1.40", "N 0.01 -4.36 -1.27", "N 6.33 1.94 -1.16", "N 3.08 -4.36 -1.47", "N -3.09 -1.14 -1.41", "N 3.04 1.95 -1.49", "N 6.28 -4.34 -1.22", "N -3.10 -4.35 -1.48", "N -6.27 -1.17 -1.29", "N 3.11 -1.14 -1.43", "Ta 0.06 -1.16 -3.41", "Ta 4.75 3.39 -1.55", "Ta 4.72 -5.78 -1.57"]}}, "as_the_other_functionals_relaxed_it": {"rev-vdW-DF2": {"lattice_longer_by_percent": 0.4, "bond_from_its_Cl_to_Ta_ang": 2.35}, "vdW-DF2": {"lattice_longer_by_percent": 2.9, "bond_from_its_Cl_to_Ta_ang": 2.4}}, "orbital_levels_from_the_vacuum_eV": {"about": "An empty level within 1.2 eV of the vacuum is left out.", "r²SCAN+rVV10": {"free_adsorbate": {"highest_filled": -7.31, "lowest_empty": -2.1}}}, "runs_below": "They are those on the slab with its adsorbate, and any that ran out of memory. The references' had like inputs, and are left out with their warnings. The first steps were stopped after six on purpose, which the DFT code can call a failure.", "run_times": ["run in the DFT code that needed more memory, 22 runs: 126 to 696 s each on 8 vCPUs (AMD EPYC, Intel Xeon).", "relaxations with a learned potential, and not DFT (100 atoms): 21 s on one shared H100.", "search for poses with the learned potential PET-MAD-S 1.6.0 and D3 (100 atoms): 703 s on 16 vCPUs (Intel Xeon).", "r²SCAN+rVV10 first steps from several poses in the DFT code, 5 runs (100 atoms): 614 to 2,203 s each on 16 vCPUs (AMD EPYC, Intel Xeon).", "r²SCAN+rVV10 relaxation, 11 runs (100 atoms): 392 to 6,065 s each on 16 vCPUs (AMD EPYC, Intel Xeon).", "r²SCAN+rVV10 single point, 2 runs (100 atoms): 636 to 864 s each on 16 vCPUs (AMD EPYC).", "rev-vdW-DF2 relaxation (100 atoms): 647 s on 16 vCPUs (AMD EPYC).", "rev-vdW-DF2 single point (100 atoms): 116 s on 16 vCPUs (AMD EPYC).", "vdW-DF2 relaxation (100 atoms): 892 s on 16 vCPUs (Intel Xeon).", "vdW-DF2 single point (100 atoms): 139 s on 16 vCPUs (AMD EPYC)."]}